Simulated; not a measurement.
{"material": "amorphous Ni₅₀W₃₃B₁₇", "nominal_atomic_percent": {"B": 17.0, "Ni": 50.0, "W": 33.0}, "how_its_cells_were_made": "The learned potential PET-MAD-S 1.6 cooled 6 melts of about 100 atoms (starting temperature 4000 to 4400 K) at 110 to 120 K/ps, with its pressure corrected to DFT's, to 45% of their starting temperature, and then to 300 K in a few ps. VASP, in r²SCAN at one k-point, without spin, then relaxed each glass's atoms and volume at 0 K. So fast a quench leaves more disorder than a real glass has, and the composition may really crystallise or unmix.", "cell": "Number 2 of 6. One cell's values scatter about the glass's.", "atoms_in_the_cell": {"B": 18, "Ni": 52, "W": 34}, "structure": {"method": "A learned potential's quench, relaxed in r²SCAN by VASP.", "cubic_cell_side_angstrom": 10.624, "positions_angstrom": {"B": [[6.66, 0.52, 1.42], [1.09, 6.62, 4.38], [1.6, 8.58, 0.59], [8.08, 7.83, 3.9], [10.35, 3.04, 5.62], [6.81, 2.33, 7.88], [4.93, 8.57, 2.97], [1.45, 7.51, 7.29], [5.5, 7.63, 6.32], [8.93, 7.24, 7.47], [10.5, 3.0, 9.34], [10.33, 3.75, 3.86], [3.82, 9.98, 8.8], [4.39, 4.5, 9.5], [9.66, 4.45, 8.62], [2.69, 0.09, 1.74], [5.56, 0.13, 5.06], [3.23, 4.0, 7.98]], "Ni": [[4.16, 6.56, 5.28], [0.66, 1.31, 8.69], [1.87, 1.16, 3.13], [0.12, 5.55, 2.75], [1.52, 7.84, 9.38], [0.31, 4.99, 5.24], [2.21, 8.05, 5.42], [3.52, 2.9, 3.33], [3.8, 7.04, 3.11], [5.16, 6.39, 9.44], [6.67, 6.37, 5.26], [2.72, 5.66, 9.09], [0.31, 6.02, 8.08], [10.05, 7.86, 3.61], [3.81, 8.33, 10.05], [2.37, 6.63, 0.75], [3.19, 1.93, 1.17], [8.87, 3.72, 10.34], [3.4, 8.9, 1.59], [6.91, 7.03, 7.65], [6.4, 9.44, 6.48], [8.58, 3.17, 4.77], [1.53, 2.97, 4.73], [9.75, 10.58, 7.3], [5.73, 8.97, 8.81], [1.6, 7.58, 2.78], [4.79, 6.85, 1.03], [5.54, 1.48, 6.49], [7.53, 0.42, 7.98], [8.18, 8.83, 8.58], [7.46, 1.42, 3.08], [6.63, 9.3, 3.94], [8.84, 0.53, 1.42], [6.92, 7.48, 10.53], [2.44, 5.15, 3.91], [8.88, 9.95, 3.63], [2.27, 5.75, 6.55], [4.24, 10.1, 6.9], [10.59, 7.2, 5.91], [5.94, 9.14, 1.44], [2.54, 9.57, 3.67], [9.1, 1.25, 9.7], [5.37, 0.73, 8.67], [7.36, 10.14, 10.36], [10.38, 8.39, 7.97], [8.76, 5.85, 4.15], [7.15, 4.27, 3.25], [8.56, 5.76, 1.48], [4.99, 3.04, 8.29], [5.65, 2.29, 4.3], [0.76, 1.35, 6.25], [4.48, 8.89, 4.92]], "W": [[0.45, 9.86, 2.12], [1.38, 3.56, 2.23], [6.89, 2.1, 10.19], [3.03, 1.56, 7.74], [3.63, 7.82, 7.67], [3.78, 3.49, 5.81], [9.04, 2.51, 7.47], [10.48, 7.28, 0.94], [10.16, 9.63, 10.13], [0.33, 1.77, 0.68], [6.4, 4.8, 0.58], [8.39, 8.6, 1.61], [3.7, 4.56, 1.14], [2.1, 10.48, 10.21], [4.95, 4.88, 3.7], [1.03, 3.7, 7.44], [4.7, 0.22, 0.21], [8.87, 5.23, 6.64], [1.71, 9.85, 7.55], [8.88, 6.43, 9.57], [9.05, 3.24, 2.09], [0.42, 9.85, 5.05], [0.59, 4.85, 10.58], [5.57, 2.62, 1.81], [2.35, 3.06, 9.85], [3.28, 0.96, 5.18], [6.56, 6.8, 2.67], [4.69, 0.27, 2.95], [7.11, 4.55, 8.67], [10.14, 1.43, 3.64], [4.92, 5.46, 7.24], [6.58, 3.8, 6.09], [8.61, 8.77, 5.86], [7.91, 0.82, 5.52]]}}, "density": {"method": "The volume that VASP's r²SCAN gave after the learned potential's quench.", "known_error": "Against 31 measured amorphous metals it was 3% high on average, and its root-mean-square error in a change was 9%.", "g_per_cm3": 13.2}, "resistivity": {"method": "Calculated by the Kubo–Greenwood formula, in r²SCAN without spin, by our plane-wave PAW DFT code, at 500 eV on a shifted 3×3×3 mesh. The formula's delta function is broadened to a half-width of 0.1 eV at 1/e of its height. The conductivity is averaged over the axes. The structure is VASP's relaxed one, with no thermal motion, so the temperature enters only by the Fermi function. Spin–orbit coupling, localisation beyond the cell, and a real sample's impurities, voids and surfaces are left out.", "known_error": "It narrowly missed our bar on 93 measured amorphous metals with under 40% of Mn, Fe and Co. It was about 10% low on average, and the root-mean-square error of the logarithm was 26% (32% among films), against 53% for one constant. By a split made afterwards, the 71 that are based on transition metals give 21% against 28%, with 83% of clearly different pairs in the right order, where our bar is 85%. All ten that measure over 300 µΩ cm came out at 0.4 to 0.7 of that. Only one of the 93 held nitrogen, and none was a boride or phosphide of an early transition metal.", "cautions": ["Some of these results are doubtful; see the notes after them."], "at_300_k_microohm_cm": 157.0, "at_other_broadenings_microohm_cm": {"0.05 eV": 162.0, "0.2 eV": 147.0, "0.4 eV": 141.0}, "notes_on_the_results": {"cautions": ["In this cell, the program found no broadening at which the conductivity is level at 300 K.", "Among the checked alloys that were calculated at 100 to 200 µΩ cm, one constant did as well as this method (22%), so a small difference from another such alloy may not be real."]}}, "density_of_states": {"method": "Our sums over the same levels, in r²SCAN without spin, by our plane-wave PAW DFT code, each broadened by exp(−x²/s²) with s = 0.15 eV, and counting both spins.", "known_error": "It wasn't checked against measurements. A measured Sommerfeld coefficient is larger than the bare one, by the electrons' coupling to vibrations and spins.", "at_the_fermi_level_per_ev_and_atom": 0.68}, "run_times": ["r²SCAN ground state and Kubo–Greenwood sums in our DFT code (104 atoms): 208 s on 16 vCPUs (AMD EPYC)."]}